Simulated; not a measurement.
{"formula": "SrLa2Pt2", "space_group": "P4/mbm", "property": "optical response and colour of a metal", "method": {"name": "r²SCAN", "program": "dft", "known_error": "In our tests on 21 metals, its reflectance near 633 nm missed the measured one by 4 percentage points in the median, but by 19 to 28 in copper, TiN and AuAl₂, and in an earlier test by 38 in VN."}, "notes": ["The spectrum is that of independent particles, without local fields or spin–orbit coupling. The free electrons' damping isn't calculated, but taken as 0.1 eV. The transitions between bands are smeared by 0.1 eV, and their lifetimes, which would smooth peaks and dips, are left out.", "A reflectance is a flat surface's at normal incidence, and the colour is that of its mirror reflection in daylight. They and ε are means over polarisations. The film is free-standing and has that mean ε, and the sunlight is AM1.5G. The sphere is far smaller than the wavelength, and a value for a range is a mean over photon energy. The dip is the lowest clear local minimum from 390 to 750 nm, and its place is only rough.", "r²SCAN misplaces the f levels of La, so the transitions from or to them are unreliable.", "The lowest plasmon is taken as the first energy at which ε₁ rises through zero with an ε₂ under 2, or under 5 if that zero is sharp. The strongest peak of energy loss can lie far higher. Over 8 eV ε₁ often grazes zero, so the plasmon can be many eV wide, and another zero could have counted. Its energy hasn't been tested against measurement."], "structure": {"cell": {"a": 8.198, "c": 4.122}, "sites": [["Sr", "2a", 0, 0, 0], ["La", "4h", 0.155, 0.655, 0.5], ["Pt", "4g", 0.3627, 0.8627, 0]], "relaxed_in": "r²SCAN", "starting_structure": "a calculated one from the Alexandria database"}, "values": {"unscreened_plasma_energy_of_free_electrons_eV": 2.8, "least_unscreened_plasma_energy_over_polarisations_eV": 2.71, "polarisation_of_plasmon_and_onset": "none, as they are those of the mean ε", "lowest_plasmon_eV": 10.66, "interband_onset_eV": null, "reflectance_percent": {"450 nm": 38, "550 nm": 44, "633 nm": 55, "650 nm": 56}, "permittivity_at_633_nm": {"ε1": -4.8, "ε2": 12}, "dip_in_reflectance": {"wavelength_nm": 450, "reflectance_percent": 38}, "interband_ε2": {"0.5 eV": 73, "0.75 eV": 45, "1 eV": 34, "1.25 eV": 29, "1.5 eV": 21, "2 eV": 11, "3 eV": 11, "5 eV": 7.6}, "plasmonic_quality_−ε1/ε2_at_633_nm": 0.4, "colour_CIELAB": {"L*": 73, "a*": 5, "b*": 8, "C*": 9}, "sunlight_absorbed_by_an_opaque_piece_percent": 44, "daylight_through_a_10_nm_film_percent": 40, "width_of_hyperbolic_range_eV": 0.0, "absorption_of_a_small_sphere_in_water_um2_per_um3": {"400 to 700 nm": 21, "700 to 1350 nm": 6.2}, "mean_interband_ε2_from_800_to_2500_nm": 37}, "ground_state": {"method": "r²SCAN", "program": "dft", "energy_above_hull_meV_per_atom": 83, "magnetic_order": "none"}, "notes_on_the_results": {"notes": ["The free electrons' plasma energy is 2.80 eV (2.8 across c and 2.7 along c). The mean ε₁ first rises through zero at 2.22 eV, but with an ε₂ of 9.6 that is too damped to count as a plasmon. The lowest zero that is sharp, or has little loss, is the plasmon at 10.66 eV.", "The mean ε₂ of the transitions between bands is already over 1 at 0.3 eV, the lowest energy that is looked at, so no onset is given. A clear window, in which it stays under 1 just above the plasmon, is looked for only where the plasmon lies under 5 eV.", "At 633 nm, by axis, ε is −2.2 + 12i across c and −9.8 + 12i along c. Depending on the polarisation, it reflects 49% across c and 66% along c, a contrast of 17 points.", "The absorption of a small sphere of it in water has no strong, clear peak between 0.5 and 5 eV, but rises to 69 μm² per μm³ by 5 eV. The sphere's plasmon needs ε₁ near −3.5 and a small ε₂.", "From 2.12 eV to 2.60 eV, ε₁ is negative for one polarisation and positive for another, and that is the widest of several such stretches. But to count as hyperbolic it has to be larger in size than ε₂ in both, and no such range is 0.05 eV wide. Within that stretch it comes nearest at 2.28 eV, where ε is 2.7 + 11i across c and −3.5 + 8.1i along c."]}, "run_times": {"this_property": ["r²SCAN single point with independent-particle optics (10 atoms, 216 k-points, 224 bands, k·p interpolation between the k-points): 2.6 min on 4 vCPUs (AMD EPYC)."]}}